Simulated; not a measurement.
{"series": "Selective deposition: TiBr₄ [titanium tetrabromide], after BuSH [butanethiol], on two surfaces. The first is each member in turn, and the second is amorphous SiO₂ with 4.1 OH per nm²", "what_changes": "the first surface", "about": "These values are gathered from the members' own records, and the series may have further members that aren't given here. A pair of members is compared in the methods that have both. The methods disagree on it if two put it in opposite orders, each by more than any stated margin, and it's otherwise too close to tell if one is within that margin. Signs are counted likewise. A percentage is null where the mean size is within the margin. Agreement between methods doesn't show that they're right.", "quantities": [{"quantity": "the inhibitor's binding energy on the first clean surface less that on the second, in eV, which is negative where the first binds it more strongly", "methods_and_checks": ["Plane-wave PAW DFT, on periodic slabs. Learned potentials quenched any glass and proposed the poses and paths, and r²SCAN+rVV10 refined the lowest, so it gives the structures, bond lengths and charges. The other functionals' energies are single points on those structures, with hybrids only where the slab has a gap. A lower pose or path may exist, and only a few sorts of first reaction were searched. This method's transition states missed our check against measurements: r²SCAN+rVV10 put 18 of 19, mostly of small molecules on silicon and metals, lower against the gas than experiments do, and was off by 0.38 eV on average (76% of their mean size, or 3.7 decades in a rate at 250 °C), and rev-vdW-DF2 by 0.30 eV (59%). A second check judged r²SCAN+rVV10's mean errors by pass marks that we fixed beforehand. Its measurements are mostly of small molecules, and its desorptions mostly of weakly bound ones, near 200 K. The 55 free-energy barriers to desorption from metals were 22% off, mostly too high, which passes, but is no better than guessing one value for all (rev-vdW-DF2 was 30% off, mostly too low, and misses). Without Au and Ag r²SCAN+rVV10's error is 32%, which would miss. The 31 on bare oxides and graphite were 18% off, which passes (rev-vdW-DF2 was 29% off, and misses). The 20 prefactors of desorption were 1.5 decades off, mostly too high, which only just passes, but is no better than guessing one value for all. The 16 free-energy barriers to a first reaction on metals were 26% off, mostly too low, which misses (rev-vdW-DF2 was 26% off, mostly too low, and misses). The 14 free-energy barriers to a layer's decomposition on metals were 51% off, mostly too high, which misses, and is no better than guessing one value for all (rev-vdW-DF2 was 50% off, and misses). The worst was four times too high, in a perfect layer that left its fragments no free site, and 3 more layers gave no value. The 10 chances that a precursor reacts at a collision were 4.2 decades off, too high in 8, which misses, and is no better than guessing one value for all (rev-vdW-DF2 was 4.0 decades off, too high in 8, and misses). About half of those references are our estimates from the dose that saturates a face, whereas the calculation is for its best site. The 12 chances that H₂ or CH₄ reacts at a collision with a metal were 1.6 decades off, too high in 12, which passes (rev-vdW-DF2 was 1.0 decades off, too high in 10, and passes). The 43 full layers' densities were 27% off, which misses. On metals the outcome was right for 42 of 43 molecules that react on heating, and 18 of 27 that leave whole, which misses. Another 5 of its slowest cases hadn't ended. No rate was checked for a precursor of Mo, Ru or Hf, on a native oxide, or for any precursor on a layer. These are calculated steps on ideal slabs, and no forecast of whether or where a film grows, even where the methods agree. A rule that we built on such steps called 22 of 50 published cases of selective deposition rightly (44%), where always saying “no selectivity” gets 25."], "members": [{"member": "bare Cu(111)", "r²SCAN+rVV10": -0.2, "rev-vdW-DF2": -0.01, "optB88-vdW": 0.15}, {"member": "bare Ru(0001)", "r²SCAN+rVV10": -1.14, "rev-vdW-DF2": -0.87, "optB88-vdW": -0.57}, {"member": "bare TiN(100)", "r²SCAN+rVV10": -0.12, "rev-vdW-DF2": -0.03, "optB88-vdW": 0.07}], "agreement": {"margin": 0.05, "all methods": {"on_each_member's_sign": {"agree": 1, "disagree": 2}, "on_each_pair's_order": {"agree": 2, "disagree": 1}}, "rev-vdW-DF2 against r²SCAN+rVV10": {"on_each_member's_sign": {"agree": 1, "disagree": 0, "too_close_to_tell": 2}, "on_each_pair's_order": {"agree": 2, "disagree": 0, "too_close_to_tell": 1}, "mean_difference": 0.183, "mean_absolute_difference_as_percent_of_the_mean_size": 37.7, "mean_absolute_difference_in_changes_between_members_as_percent_of_their_mean_size": 17.6}, "optB88-vdW against r²SCAN+rVV10": {"on_each_member's_sign": {"agree": 1, "disagree": 2}, "on_each_pair's_order": {"agree": 2, "disagree": 1}, "mean_difference": 0.37, "mean_absolute_difference_as_percent_of_the_mean_size": 76.0, "mean_absolute_difference_in_changes_between_members_as_percent_of_their_mean_size": 37.3}}}]}